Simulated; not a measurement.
{"formula": "MgHfSb", "space_group": "P4/nmm", "property": "orbital make-up of the electronic states", "method": {"name": "r²SCAN, with Löwdin's projections of the states", "program": "our DFT code", "known_error": "In our tests on 61 crystals, our DFT code and VASP agreed within 0.05 eV on a centre and 1 point on a share nine times in ten, but another choice of orbitals often changes a share by 10 to 60% of itself, and typically moves a centre by 0.1 eV, or by 0.3 for an early metal's d and 0.7 for a metal's p."}, "notes": ["Our DFT code projects the states on free atoms' orbitals, made orthogonal by Löwdin's method, and our own script averages over energy, so counts and shares are approximate.", "A shell's centre is the mean energy of the middle 80% of its filled states, over all its element's atoms, and its marks are the means around their 10% and 90% points. Its count includes its share of the bonds, so a formally empty shell has one too.", "Energies are from the Fermi level, and states are counted down to −17 eV. A shell may have gaps between its marks, so its centre is a mean and needn't be a level. Weight in a distant band can pull a mark far out, and the centre too.", "Densities of states are of both spins, and are converged to about 5%, except beside narrow peaks and in dips. Those at the Fermi level are averaged over about 0.1 eV, so beside a steep edge they take in its tail.", "The rest of the states lies in shells that aren't named, such as most elements' outer s, or in no orbital, as between the atoms. Most metals' empty p shells aren't projected on, so their neighbours' counts and shares take in part of that weight.", "These states are calculated without spin–orbit coupling, which would split Hf 5d and Sb 5p."], "values": {"filled_shells": {"Hf 5d": {"electrons_per_atom": 3.4, "centre_eV": -1.67, "lower_mark_eV": -5.4, "upper_mark_eV": -0.3}, "Sb 5s": {"electrons_per_atom": 1.6, "centre_eV": -9.8, "lower_mark_eV": -10.5, "upper_mark_eV": -6.3}, "Sb 5p": {"electrons_per_atom": 4.2, "centre_eV": -3.1, "lower_mark_eV": -5.1, "upper_mark_eV": -1.1}}, "states_at_the_fermi_level_per_eV_per_atom": 0.23, "mean_states_per_eV_per_atom_in_ranges_from_the_fermi_level": {"−1.5 to 0 eV": 0.63, "−0.3 to 0 eV": 0.53, "0 to 0.3 eV": 0.19, "0 to 1.5 eV": 0.18}, "shares_at_the_fermi_level_percent": {"Hf 5d": 80, "Sb 5p": 9, "the rest": 11}, "states_at_the_fermi_level_per_eV_per_atom_of_its_element": {"Hf 5d": 0.57, "Sb 5s": 0.002, "Sb 5p": 0.061}}, "structure": {"origin_choice": 2, "cell": {"a": 4.293, "c": 7.395}, "sites": [["Mg", "2c", 0.25, 0.25, 0.3206], ["Hf", "2a", 0.75, 0.25, 0], ["Sb", "2c", 0.25, 0.25, 0.7116]], "relaxed_in": "r²SCAN", "starting_structure": "a calculated one from the Open Quantum Materials Database"}, "ground_state": {"method": "r²SCAN", "program": "our DFT code", "energy_above_hull_meV_per_atom": 0, "magnetic_order": "none"}, "notes_on_the_results": {"notes": ["Within 1.5 eV of the Fermi level the density of states, per eV and atom and averaged over about 0.1 eV, is highest (1.03) at −0.65 eV. It stays above half of that from −1.13 to −0.18 eV. Within 1.5 eV of the Fermi level it is lowest (0.11) at +0.70 eV."]}, "run_times": {"this_property": ["Our DFT code, r²SCAN single point with density of states (6 atoms, 320 k-points, 2,025-point k-mesh for the density of states): 33 s on 4 vCPUs (AMD EPYC)."]}}